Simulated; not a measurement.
{"material": "amorphous SiO₂/largely crystalline HfO₂ with an oxide layer of 75% Sc and 25% Mg", "family": "dipole layers between amorphous silica and largely crystalline hafnia", "design": {"dopant": "Mg", "codopant": "Sc", "share": 75}, "added_cations_1e14_per_cm2": {"Mg": 1.81, "Sc": 5.44}, "method": "Learned potentials made this structure. NEP89 quenched the two films, and PET-MAD relaxed them, and then, with every mass set to 25 u, melted the middle of the stack at 5000 K, held it at 3200 K for 4.5 ps, cooled it to 1400 K in 9 ps and then to 100 K, and relaxed it. r²SCAN at 500 eV (PAW, Γ point, dipole correction) then relaxed it for up to 12 steps, towards 0.12 eV/Å. Atoms tagged 0 stayed where the potentials put them, and those tagged 2 moved as one body. The undoped stacks' and crystalline oxides' values were calculated beforehand in the DFT code, with the same PAW files. A threshold shift is the vacuum step of a blank, which is the same stack with a layer of HfO₂, less this stack's.", "check_against_measurements": "This method missed its check: for six elements, differences between mean shifts were 0.32 V off, where 0.25 was allowed and predicting no change gives 0.44. That supports a large change's direction, and not its size. The other quantities are unchecked. Measured with Sc alone, in other stacks: −0.05 V for a whole film of its oxide, with fixed charge taken out (Adachi et al., ECS Transactions 11(4), 157, 2007).", "limits": "There is no silicon channel, gate metal or fixed charge, and the layer was put at the interface by hand. The potentials have no explicit long-range electrostatics. PET-MAD's energies favour large dipoles more than r²SCAN's do, so it probably exaggerates differences between layers. The slab's free faces can set its gap. The melt's height is fixed by an assumed volume for each oxide, which the added thickness mostly repeats.", "note": "This is one small glass. Its step scatters from glass to glass by 0.6 to 1.2 V, depending on the layer, so only the mean of many is a prediction. A state's shares are as the DFT code divides it among the atoms, and another division would give other shares.", "zero_of_the_shifts": "The blank only adds HfO₂ to HfO₂, which should shift nothing, yet its vacuum step lies 0.26 ± 0.05 V from that of the stack with no layer, for an unknown cause. So the zero of these shifts is unsure by about that much, and those from the blank were mostly more negative than the measured ones. This layer's mean shift is negative from the blank and positive from the stack with no layer, so the calculation doesn't show which way it moves a threshold.", "threshold_shift_of_all_cells_V": {"mean": -0.183, "standard_error": 0.07, "cells": 128, "mean_from_the_stack_with_no_layer": 0.082}, "r2SCAN": {"vacuum_step_hafnia_less_silica_eV": -1.194, "slab_gap_eV": 4.109, "highest_filled_state_shares": {"O": 0.95, "Si": 0.02, "Hf": 0.01, "Sc": 0.01, "Mg": 0.0}, "lowest_empty_state_shares": {"O": 0.25, "Si": 0.01, "Hf": 0.07, "Sc": 0.66, "Mg": 0.0}, "threshold_shift_V": -0.425, "largest_force_left_eV_per_angstrom": 0.075, "dopants": {"Mg": {"effective_coordination_number": 4.45, "oxygen_bond_angstrom": 2.061, "share_of_its_oxygens_on_Si": 0.7, "share_of_its_oxygens_on_Hf": 0.5}, "Sc": {"effective_coordination_number": 4.6, "oxygen_bond_angstrom": 2.085, "share_of_its_oxygens_on_Si": 0.5, "share_of_its_oxygens_on_Hf": 0.6}}, "Si_O_Si_bridges": 39, "oxygens_on_one_Si": 18, "O_O_bonds": 0}, "structure_from_the_learned_potentials": {"cell_angstrom": [10.5, 10.5, 29.0], "elements": "O O O O O O Si Si O Si Si O Si Si O O O Si O O O O O Si O Si O O O O O O Si O O Si Si Si O Si O O O O Si O O O Si O O Si Si Si O Si O O O Si O Si O O O Si O O O Si O O O Hf O Hf O O Hf O O O O O Hf Hf O O O O O O Hf O Hf O O O O Hf O O O O O O Hf Hf Hf Hf O O Hf O O O Hf Hf O O O Hf O O O Hf Hf Hf O Hf O O O Hf Hf O O Hf O O O O O Hf Sc Sc Sc O O O O Mg Sc O O O Mg Sc Sc O O O O", "tags": "0100101101011100000011111000011001011101100101010000111000100011111111112112211222121222121121121111222111121211222221222121222221211211121121111111111111111111111", "positions_angstrom": [[6.141, 8.973, 7.597], [5.691, 8.252, 14.77], [9.391, 1.949, 9.357], [10.166, 5.298, 6.551], [1.188, 7.696, 10.068], [6.963, 2.756, 8.71], [8.335, 3.214, 9.493], [2.375, 1.378, 14.672], [1.742, 6.793, 5.779], [4.462, 8.858, 10.827], [8.683, 5.002, 7.157], [8.521, 10.457, 11.371], [7.153, 4.476, 11.986], [1.814, 9.736, 12.548], [5.403, 3.307, 6.752], [3.148, 7.397, 7.956], [1.824, 9.548, 8.28], [3.17, 6.574, 6.551], [3.683, 3.306, 8.73], [4.172, 9.455, 9.346], [5.893, 9.434, 11.372], [9.096, 3.026, 14.938], [7.241, 10.137, 13.549], [2.976, 3.926, 10.056], [4.597, 7.251, 10.576], [0.199, 6.823, 6.301], [8.494, 9.266, 6.873], [4.538, 7.1, 5.823], [6.724, 8.22, 5.302], [2.508, 2.609, 10.791], [2.078, 10.332, 14.113], [7.877, 6.436, 6.936], [0.592, 8.653, 8.867], [1.813, 5.066, 9.886], [10.077, 9.801, 9.35], [9.002, 0.382, 9.859], [1.692, 2.168, 12.091], [6.187, 9.816, 14.724], [7.638, 0.006, 9.111], [7.374, 9.505, 12.073], [6.932, 10.153, 16.12], [3.407, 5.007, 6.803], [8.854, 4.558, 8.73], [10.164, 6.029, 11.299], [5.357, 8.448, 6.24], [8.152, 5.295, 13.011], [4.016, 9.436, 6.582], [7.883, 5.304, 15.66], [8.147, 7.855, 6.091], [7.968, 3.675, 6.472], [6.979, 1.038, 6.764], [7.304, 10.127, 7.585], [1.749, 6.165, 13.911], [5.165, 5.783, 10.223], [2.334, 7.462, 14.719], [4.506, 4.257, 7.718], [0.11, 7.644, 7.703], [5.345, 5.358, 8.632], [7.867, 7.981, 12.416], [3.329, 9.028, 8.031], [9.567, 7.525, 5.323], [6.842, 2.643, 7.1], [8.063, 3.468, 11.07], [0.512, 3.123, 12.441], [3.232, 9.212, 11.875], [7.975, 3.715, 15.929], [4.144, 4.698, 10.903], [0.628, 8.661, 12.713], [6.571, 5.605, 10.969], [1.186, 6.24, 10.838], [1.314, 0.599, 11.82], [2.022, 6.223, 12.295], [10.319, 3.635, 23.696], [8.821, 9.508, 16.507], [10.428, 7.491, 19.892], [10.318, 10.326, 22.171], [5.068, 9.207, 21.884], [5.231, 5.844, 14.408], [4.158, 7.073, 15.672], [5.067, 6.485, 21.684], [5.068, 3.956, 21.874], [6.816, 3.636, 23.694], [3.475, 2.568, 19.364], [8.568, 9.211, 21.878], [5.022, 6.178, 19.317], [6.818, 5.074, 22.165], [10.32, 6.442, 23.636], [10.316, 1.192, 23.648], [8.776, 6.089, 18.197], [1.567, 9.206, 21.879], [10.316, 4.967, 20.074], [6.682, 2.812, 16.098], [1.567, 7.733, 23.268], [4.54, 6.069, 17.354], [3.755, 9.333, 18.484], [8.569, 3.961, 21.882], [8.817, 0.906, 17.522], [1.162, 2.553, 17.741], [2.259, 7.929, 18.969], [0.473, 9.007, 18.77], [5.076, 1.235, 21.687], [8.568, 6.488, 21.682], [3.315, 8.882, 23.698], [6.874, 5.42, 19.923], [3.092, 1.112, 16.067], [6.732, 0.091, 20.1], [5.253, 1.605, 19.684], [1.568, 2.487, 23.273], [8.628, 4.097, 19.243], [5.067, 7.735, 23.271], [1.262, 5.416, 17.447], [8.542, 7.776, 15.367], [10.32, 5.072, 22.165], [3.318, 6.439, 23.64], [1.572, 6.483, 21.682], [10.316, 8.883, 23.695], [3.318, 10.32, 22.17], [5.106, 1.552, 16.203], [6.817, 6.442, 23.639], [6.818, 8.884, 23.697], [8.569, 1.24, 21.687], [1.777, 1.531, 19.45], [1.57, 3.954, 21.878], [8.94, 3.617, 17.285], [3.319, 3.633, 23.695], [3.319, 5.072, 22.165], [8.567, 7.738, 23.267], [5.069, 2.488, 23.269], [3.32, 1.191, 23.639], [8.518, 0.894, 19.505], [1.564, 1.234, 21.69], [8.759, 9.05, 18.535], [5.055, 0.442, 14.581], [6.818, 10.326, 22.172], [10.188, 1.967, 16.443], [10.404, 0.026, 20.033], [7.048, 2.598, 19.389], [8.568, 2.488, 23.273], [4.984, 0.576, 17.972], [5.175, 8.089, 19.158], [6.822, 1.193, 23.647], [1.231, 2.472, 15.153], [3.424, 0.105, 20.096], [1.423, 6.062, 19.382], [9.702, 7.282, 12.7], [8.47, 7.312, 19.689], [7.106, 6.651, 14.301], [4.169, 3.336, 15.766], [6.043, 3.697, 12.838], [1.829, 10.427, 18.18], [10.358, 0.064, 15.736], [1.653, 9.176, 15.739], [4.426, 4.065, 13.912], [9.746, 2.494, 19.612], [0.159, 8.229, 16.887], [3.277, 5.391, 19.97], [9.787, 4.143, 13.399], [2.302, 3.82, 16.515], [9.695, 6.362, 16.448], [3.544, 8.788, 16.571], [2.911, 2.167, 13.311], [0.133, 5.962, 14.226], [2.604, 4.98, 14.633]]}, "structure_after_r2SCAN": {"cell_angstrom": [10.5, 10.5, 29.0], "elements": "O O O O O O Si Si O Si Si O Si Si O O O Si O O O O O Si O Si O O O O O O Si O O Si Si Si O Si O O O O Si O O O Si O O Si Si Si O Si O O O Si O Si O O O Si O O O Si O O O Hf O Hf O O Hf O O O O O Hf Hf O O O O O O Hf O Hf O O O O Hf O O O O O O Hf Hf Hf Hf O O Hf O O O Hf Hf O O O Hf O O O Hf Hf Hf O Hf O O O Hf Hf O O Hf O O O O O Hf Sc Sc Sc O O O O Mg Sc O O O Mg Sc Sc O O O O", "tags": "0100101101011100000011111000011001011101100101010000111000100011111111112112211222121222121121121111222111121211222221222121222221211211121121111111111111111111111", "positions_angstrom": [[6.141, 8.973, 7.597], [5.772, 8.245, 14.719], [9.391, 1.949, 9.357], [10.166, 5.298, 6.551], [1.129, 7.676, 10.08], [6.963, 2.756, 8.71], [8.344, 3.208, 9.484], [2.521, 1.444, 14.593], [1.742, 6.793, 5.779], [4.517, 8.866, 10.814], [8.683, 5.002, 7.157], [8.553, 10.517, 11.356], [7.181, 4.455, 11.957], [1.9, 9.758, 12.517], [5.403, 3.307, 6.752], [3.148, 7.397, 7.956], [1.824, 9.548, 8.28], [3.17, 6.574, 6.551], [3.683, 3.306, 8.73], [4.172, 9.455, 9.346], [5.929, 9.474, 11.356], [9.227, 3.174, 14.769], [7.377, 10.067, 13.514], [2.978, 3.945, 10.045], [4.668, 7.262, 10.573], [0.199, 6.823, 6.301], [8.494, 9.266, 6.873], [4.538, 7.1, 5.823], [6.724, 8.22, 5.302], [2.533, 2.592, 10.713], [2.193, 10.403, 14.036], [7.877, 6.436, 6.936], [0.592, 8.653, 8.867], [1.808, 5.082, 9.908], [10.077, 9.801, 9.35], [9.014, 0.394, 9.842], [1.758, 2.149, 12.026], [6.268, 9.801, 14.647], [7.638, 0.006, 9.111], [7.434, 9.505, 12.005], [7.015, 10.17, 16.035], [3.407, 5.007, 6.803], [8.854, 4.558, 8.73], [10.247, 5.984, 11.52], [5.357, 8.448, 6.24], [8.141, 5.294, 12.981], [4.016, 9.436, 6.582], [7.951, 5.404, 15.599], [8.147, 7.855, 6.091], [7.968, 3.675, 6.472], [6.979, 1.038, 6.764], [7.304, 10.127, 7.585], [1.848, 6.249, 13.887], [5.185, 5.78, 10.22], [2.416, 7.588, 14.614], [4.506, 4.257, 7.718], [0.11, 7.644, 7.703], [5.345, 5.358, 8.632], [7.937, 7.978, 12.241], [3.329, 9.028, 8.031], [9.567, 7.525, 5.323], [6.842, 2.643, 7.1], [8.129, 3.467, 11.063], [0.585, 3.096, 12.394], [3.296, 9.187, 11.864], [8.079, 3.803, 15.766], [4.147, 4.71, 10.903], [0.71, 8.696, 12.709], [6.597, 5.569, 10.932], [1.201, 6.246, 10.894], [1.394, 0.584, 11.74], [2.147, 6.24, 12.279], [10.366, 3.728, 23.521], [8.959, 9.571, 16.285], [10.48, 7.598, 19.758], [10.364, 10.419, 21.996], [5.114, 9.3, 21.709], [5.315, 5.852, 14.287], [4.199, 7.047, 15.55], [5.113, 6.578, 21.509], [5.115, 4.049, 21.699], [6.862, 3.729, 23.519], [3.554, 2.648, 19.106], [8.614, 9.304, 21.703], [5.072, 6.22, 19.172], [6.864, 5.167, 21.99], [10.366, 6.535, 23.461], [10.362, 1.285, 23.473], [8.888, 6.155, 18.037], [1.613, 9.299, 21.704], [10.382, 5.061, 19.907], [6.808, 2.859, 15.906], [1.613, 7.826, 23.093], [4.52, 6.02, 17.235], [3.855, 9.389, 18.34], [8.615, 4.054, 21.707], [8.971, 0.953, 17.347], [1.23, 2.648, 17.608], [2.322, 8.033, 18.846], [0.531, 9.099, 18.622], [5.122, 1.328, 21.512], [8.614, 6.581, 21.507], [3.361, 8.975, 23.523], [6.929, 5.497, 19.746], [3.243, 1.09, 15.964], [6.796, 0.18, 19.926], [5.328, 1.688, 19.512], [1.614, 2.58, 23.098], [8.696, 4.188, 19.071], [5.113, 7.828, 23.096], [1.288, 5.536, 17.298], [8.772, 7.834, 15.044], [10.366, 5.165, 21.99], [3.364, 6.532, 23.465], [1.618, 6.576, 21.507], [10.362, 8.976, 23.52], [3.364, 10.413, 21.995], [5.252, 1.565, 16.051], [6.863, 6.535, 23.464], [6.864, 8.977, 23.522], [8.615, 1.333, 21.512], [1.855, 1.596, 19.266], [1.616, 4.046, 21.703], [9.024, 3.665, 17.132], [3.365, 3.726, 23.52], [3.365, 5.165, 21.99], [8.613, 7.831, 23.092], [5.116, 2.581, 23.094], [3.366, 1.284, 23.464], [8.578, 0.996, 19.314], [1.61, 1.326, 21.515], [8.84, 9.089, 18.318], [5.174, 0.449, 14.429], [6.864, 10.419, 21.997], [10.289, 2.068, 16.244], [10.451, 0.117, 19.862], [7.099, 2.686, 19.188], [8.614, 2.581, 23.098], [5.089, 0.62, 17.831], [5.258, 8.12, 18.982], [6.868, 1.286, 23.472], [1.42, 2.568, 15.079], [3.476, 0.197, 19.921], [1.471, 6.182, 19.251], [9.742, 7.417, 12.848], [8.525, 7.393, 19.494], [7.16, 6.664, 14.208], [4.254, 3.328, 15.622], [6.074, 3.633, 12.759], [1.892, 10.495, 17.987], [10.457, 0.164, 15.525], [1.811, 9.299, 15.688], [4.475, 4.093, 13.786], [9.789, 2.585, 19.466], [0.267, 8.32, 16.73], [3.31, 5.471, 19.82], [9.888, 4.302, 13.137], [2.462, 3.904, 16.493], [9.893, 6.407, 16.318], [3.673, 8.789, 16.467], [3.017, 2.198, 13.201], [0.261, 5.992, 14.229], [2.769, 5.149, 14.674]]}, "run_times": ["melt and quench of 2 cells with the learned potential PET-MAD, 64 runs (163 atoms): 2,967 to 6,470 s each on 4 vCPUs (AMD EPYC, Intel Xeon).", "r²SCAN relaxation, 128 runs (163 atoms): 99 to 826 s each on 16 vCPUs (AMD EPYC, Intel Xeon).", "HSE06 single point, 4 runs (163 atoms): 669 to 952 s each on 16 vCPUs (Intel Xeon)."]}